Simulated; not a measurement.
{"formula": "CaV2O5", "space_group": "Cmcm", "property": "band gap and magnetic moments under pressure", "method": {"name": "r²SCAN+U (U = 1 eV on V), from cells of slightly less and more volume with the shape and atoms relaxed, at 0 K", "program": "dft", "known_error": "In our tests of r²SCAN on nine mostly stiff crystals without moments, the gap's dE/d ln V was on average 1.0 eV from the measured one and its dE/dP 7 meV per GPa, though a soft crystal's error per GPa can be many times that, and those tests say nothing of a magnet's slopes."}, "notes": ["The remaining notes are on the crystal's structure and ground state.", "r²SCAN+U can choose the wrong magnetic order, or give one to a crystal that really has none.", "A U can give moments to a compound with one d electron that really has none, as it does the metal SrVO₃, and VO₂, whose ions really pair."], "caution": "Some of these results are doubtful; see the notes after them.", "values": {"gap_slope_with_pressure_meV_per_GPa": -10.6, "gap_slope_with_log_volume_eV": 0.94, "least_direct_gap_slope_with_log_volume_eV": 0.87, "log_moment_slope_with_log_volume": 0.26, "hydrostatic_bulk_modulus_GPa": 88.9}, "structure": {"cell": {"a": 3.744, "b": 11.037, "c": 11.163}, "sites": [["Ca", "4c", 0, 0.1016, 0.25], ["V", "8f", 0, 0.203, 0.5962], ["O", "4c", 0, 0.7126, 0.25], ["O", "8f", 0, 0.0577, 0.6181], ["O", "8f", 0, 0.2389, 0.0749]], "relaxed_in": "r²SCAN+U (U = 1 eV on V)", "starting_structure": "a calculated one from the Alexandria database"}, "ground_state": {"method": "r²SCAN+U", "program": "dft", "energy_above_hull_meV_per_atom": 67, "band_gap_eV": 1.93, "magnetic_order": "antiferromagnetic"}, "notes_on_the_results": {"notes": ["With 2% less and more volume (steps of 0.02 in ln V), and the shape and atoms relaxed, in the same magnetic order, the pressure changes by +1.86 and −1.70 GPa, which is a bulk modulus of 88.9 GPa. Each 1% of volume changes a by 0.33%, b by 0.50% and c by 0.18%.", "The r²SCAN+U gap changes by −19 meV when squeezed and by +19 meV when stretched, so dE/d ln V is 0.94 eV and dE/dP is −10.6 meV per GPa.", "The least direct gap changes by −17 meV when squeezed and by +18 meV when stretched, so its dE/d ln V is 0.87 eV and its dE/dP is −9.8 meV per GPa.", "The integral of the spin density's size, which is 0.31 μB per atom, changes by −0.52% when squeezed and by +0.52% when stretched, so d ln m/d ln V is 0.26.", "In this method a strain lowers the structure's energy, so it is mechanically unstable, and these results are for it with its symmetry kept.", "A slope of under 1 eV in the volume is within the method's error, so even its sign is unsure.", "The remaining notes are on the crystal's structure and ground state.", "The crystal lies 67 meV per atom above another structure of this formula, one from the Materials Project in space group Pmmn."]}, "run_times": {"this_property": ["r²SCAN+U relaxation in a fixed cell, 6 runs (16 atoms, 180 k-points, spin-polarised): from 15 s (2 steps) to 49 s (6 steps) on 16 vCPUs (AMD EPYC), summing to 3.2 min.", "r²SCAN+U single point with band energies, 3 runs (16 atoms, 180 k-points, spin-polarised): from 14 s to 21 s (both of those: bands at 44 k-points) on 16 vCPUs (AMD EPYC), summing to 54 s.", "Together these used 66 vCPU-minutes."]}}